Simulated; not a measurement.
{"series": "Scattering at the faces of Mo3Al (A15), flat and bare", "what_changes": "the face", "about": "These values are gathered from the members' own records, and the series may have further members that aren't given here. A pair of members is compared in the methods that have both. The methods disagree on it if two put it in opposite orders, each by more than any stated margin, and it's otherwise too close to tell if one is within that margin. Signs are counted likewise. A percentage is null where the mean size is within the margin. Agreement between methods doesn't show that they're right.", "quantities": [{"quantity": "drift_lost", "methods_and_checks": ["Plane-wave PAW DFT in the DFT code gave the probabilities with which the face reflects each Bloch state at the Fermi level of a half-infinite crystal into each other one. Boltzmann's equation then gave what that costs a current along the face, with the crystal's own band velocities and one mean free path for all states. Nothing is fitted. Each face is flat, and was relaxed in r²SCAN in its smallest repeat. All methods share those structures. Faces and their endings were chosen by their geometry, and not by their energies. drift_lost is 0 for a face that keeps every electron's velocity along it, and 1 for a diffuse one, and it passes 1 where electrons are turned back. One minus it is the specularity that gives a thick film the same resistivity under Fuchs' boundary condition on this crystal's own Fermi surface. That isn't the one that the free-electron formula would fit, nor the share that keeps its wavevector. The added resistivity times the thickness is for one such face on a film that is much thicker than the mean free path, and doesn't depend on that path. Both are means over the current's directions in the face, unless one is named. A point defect's cross-section is the rise in drift_lost over the flat bare face's, times the area for each defect. The atoms are frozen. Left out are roughness on scales beyond the cell, any conduction by surface states or by a covering layer itself, collisions while an electron lingers at the face, and a thin film's own quantised bands. This method missed its lab check. The main method differed from 14 measured rises in resistivity of thin single-crystal films, of 6 elemental metals, by a factor of 1.8 on average (all too low), with a guessed roughness or cover and the other face diffuse. In the one magnet it was over fourfold too low. It differed from 12 measured effects of covering or roughening a face by a factor of 2.0 on average, and on differences between one metal's covers did hardly better than predicting none. Nearly all of those measurements are from one laboratory. No compound has a firm check. Earlier calculations of scattering at faces missed too. For adsorbates in eight small cells, a cutoff of 570 eV, a thicker slab and a denser self-consistent mesh each moved drift_lost by at most 1.5%, four times the summed k-points by at most 3% (but one bare face's by 7%), and a deeper and finer relaxation by at most 6%. Cells 1.5 times as wide moved it by at most 3% for four rough faces and by +13% for an oxidised one, and raised four lone adsorbates' cross-sections by 0 to 23%. A smearing of 0.2 eV can itself change a face's reflections. Quantum wave packets, in tight-binding models fitted to DFT, were run on wide unrelaxed films 4 to 10 nm thick, with a lifetime of 15 fs. Their rise over the bulk's resistivity was the following multiple of this model's for the same finite film: 1.07 to 1.4 for rough Cu(111) and Cu(100), 1.4 to 1.6 for rough Rh(111), 1.6 to 2.4 for rough Mo(100), 0.8 to 0.9 for flat Cu(111), 1.2 to 1.3 for flat Rh(111), and 1.6 to 1.9 for flat Mo(100). On flat Cu(100) they gave a rise of 2 to 4%, where this model gives under 0.5%."], "members": [{"member": "Mo3Al(100), ending in Al and Mo", "note": "Its values are averaged over the thermal window at 300 K, and aren't the Fermi level's alone. With one lifetime in place of one path, its drift_lost in r²SCAN is 0.08.", "r²SCAN": 0.068, "PBEsol": 0.061, "LAK": 0.079}, {"member": "Mo3Al(100), ending in Mo", "note": "Its values are averaged over the thermal window at 300 K, and aren't the Fermi level's alone. With one lifetime in place of one path, its drift_lost in r²SCAN is 0.04.", "r²SCAN": 0.037, "PBEsol": 0.038, "LAK": 0.04}, {"member": "Mo3Al(110), ending in Mo that lies 0.87 Å above the next layer, of Al", "note": "Its values are averaged over the thermal window at 300 K, and aren't the Fermi level's alone. With one lifetime in place of one path, its drift_lost in r²SCAN is 0.18.", "r²SCAN": 0.19, "PBEsol": 0.199, "LAK": 0.193}, {"member": "Mo3Al(110), ending in Mo that lies 0.87 Å above the next layer, of Mo (cut 1)", "note": "Its values are averaged over the thermal window at 300 K, and aren't the Fermi level's alone. With one lifetime in place of one path, its drift_lost in r²SCAN is 0.22.", "r²SCAN": 0.215, "PBEsol": 0.22, "LAK": 0.225}, {"member": "Mo3Al(111), ending in Al", "r²SCAN": 1.154, "PBEsol": 1.121, "LAK": 1.158}, {"member": "Mo3Al(111), ending in Mo", "r²SCAN": 1.242, "PBEsol": 1.214, "LAK": 1.236}], "agreement": {"margin": 0.02, "all methods": {"on_each_member's_sign": {"agree": 6, "disagree": 0}, "on_each_pair's_order": {"agree": 15, "disagree": 0}}, "PBEsol against r²SCAN": {"on_each_member's_sign": {"agree": 6, "disagree": 0}, "on_each_pair's_order": {"agree": 15, "disagree": 0}, "mean_difference": -0.00883, "mean_absolute_difference_as_percent_of_the_mean_size": 2.9, "mean_absolute_difference_in_changes_between_members_as_percent_of_their_mean_size": 3.4}, "LAK against r²SCAN": {"on_each_member's_sign": {"agree": 6, "disagree": 0}, "on_each_pair's_order": {"agree": 15, "disagree": 0}, "mean_difference": 0.00417, "mean_absolute_difference_as_percent_of_the_mean_size": 1.3, "mean_absolute_difference_in_changes_between_members_as_percent_of_their_mean_size": 1.1}}}, {"quantity": "one face's added resistivity times the film's thickness, in µΩ cm nm", "methods_and_checks": ["Plane-wave PAW DFT in the DFT code gave the probabilities with which the face reflects each Bloch state at the Fermi level of a half-infinite crystal into each other one. Boltzmann's equation then gave what that costs a current along the face, with the crystal's own band velocities and one mean free path for all states. Nothing is fitted. Each face is flat, and was relaxed in r²SCAN in its smallest repeat. All methods share those structures. Faces and their endings were chosen by their geometry, and not by their energies. drift_lost is 0 for a face that keeps every electron's velocity along it, and 1 for a diffuse one, and it passes 1 where electrons are turned back. One minus it is the specularity that gives a thick film the same resistivity under Fuchs' boundary condition on this crystal's own Fermi surface. That isn't the one that the free-electron formula would fit, nor the share that keeps its wavevector. The added resistivity times the thickness is for one such face on a film that is much thicker than the mean free path, and doesn't depend on that path. Both are means over the current's directions in the face, unless one is named. A point defect's cross-section is the rise in drift_lost over the flat bare face's, times the area for each defect. The atoms are frozen. Left out are roughness on scales beyond the cell, any conduction by surface states or by a covering layer itself, collisions while an electron lingers at the face, and a thin film's own quantised bands. This method missed its lab check. The main method differed from 14 measured rises in resistivity of thin single-crystal films, of 6 elemental metals, by a factor of 1.8 on average (all too low), with a guessed roughness or cover and the other face diffuse. In the one magnet it was over fourfold too low. It differed from 12 measured effects of covering or roughening a face by a factor of 2.0 on average, and on differences between one metal's covers did hardly better than predicting none. Nearly all of those measurements are from one laboratory. No compound has a firm check. Earlier calculations of scattering at faces missed too. For adsorbates in eight small cells, a cutoff of 570 eV, a thicker slab and a denser self-consistent mesh each moved drift_lost by at most 1.5%, four times the summed k-points by at most 3% (but one bare face's by 7%), and a deeper and finer relaxation by at most 6%. Cells 1.5 times as wide moved it by at most 3% for four rough faces and by +13% for an oxidised one, and raised four lone adsorbates' cross-sections by 0 to 23%. A smearing of 0.2 eV can itself change a face's reflections. Quantum wave packets, in tight-binding models fitted to DFT, were run on wide unrelaxed films 4 to 10 nm thick, with a lifetime of 15 fs. Their rise over the bulk's resistivity was the following multiple of this model's for the same finite film: 1.07 to 1.4 for rough Cu(111) and Cu(100), 1.4 to 1.6 for rough Rh(111), 1.6 to 2.4 for rough Mo(100), 0.8 to 0.9 for flat Cu(111), 1.2 to 1.3 for flat Rh(111), and 1.6 to 1.9 for flat Mo(100). On flat Cu(100) they gave a rise of 2 to 4%, where this model gives under 0.5%."], "members": [{"member": "Mo3Al(100), ending in Al and Mo", "note": "Its values are averaged over the thermal window at 300 K, and aren't the Fermi level's alone. With one lifetime in place of one path, its drift_lost in r²SCAN is 0.08.", "r²SCAN": 2.39, "PBEsol": 2.13, "LAK": 2.71}, {"member": "Mo3Al(100), ending in Mo", "note": "Its values are averaged over the thermal window at 300 K, and aren't the Fermi level's alone. With one lifetime in place of one path, its drift_lost in r²SCAN is 0.04.", "r²SCAN": 1.3, "PBEsol": 1.34, "LAK": 1.38}, {"member": "Mo3Al(110), ending in Mo that lies 0.87 Å above the next layer, of Al", "note": "Its values are averaged over the thermal window at 300 K, and aren't the Fermi level's alone. With one lifetime in place of one path, its drift_lost in r²SCAN is 0.18.", "r²SCAN": 4.39, "PBEsol": 4.7, "LAK": 4.31}, {"member": "Mo3Al(110), ending in Mo that lies 0.87 Å above the next layer, of Mo (cut 1)", "note": "Its values are averaged over the thermal window at 300 K, and aren't the Fermi level's alone. With one lifetime in place of one path, its drift_lost in r²SCAN is 0.22.", "r²SCAN": 4.95, "PBEsol": 5.2, "LAK": 5.03}, {"member": "Mo3Al(111), ending in Al", "r²SCAN": 26.75, "PBEsol": 26.39, "LAK": 26.18}, {"member": "Mo3Al(111), ending in Mo", "r²SCAN": 28.81, "PBEsol": 28.58, "LAK": 27.96}], "agreement": {"margin": 0.3, "all methods": {"on_each_member's_sign": {"agree": 6, "disagree": 0}, "on_each_pair's_order": {"agree": 15, "disagree": 0}}, "PBEsol against r²SCAN": {"on_each_member's_sign": {"agree": 6, "disagree": 0}, "on_each_pair's_order": {"agree": 15, "disagree": 0}, "mean_difference": -0.0417, "mean_absolute_difference_as_percent_of_the_mean_size": 2.1, "mean_absolute_difference_in_changes_between_members_as_percent_of_their_mean_size": 2.4}, "LAK against r²SCAN": {"on_each_member's_sign": {"agree": 6, "disagree": 0}, "on_each_pair's_order": {"agree": 15, "disagree": 0}, "mean_difference": -0.17, "mean_absolute_difference_as_percent_of_the_mean_size": 2.9, "mean_absolute_difference_in_changes_between_members_as_percent_of_their_mean_size": 3.8}}}]}